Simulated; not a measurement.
{"title": "On bare NiO(100), one Ni atom takes 2 CH₃COO", "sort": "removal by an acid", "process": "A model of a step in thermal atomic layer etching. Materials and reagents are varied systematically, so this pair needn't be a known or workable etch.", "surface": "bare NiO(100). The reacting atom is one of the top Ni atoms, chosen for its low coordination. It starts with 5 O as neighbours.", "notation": "Each energy is that of its equation's right side less the left, so it's negative where energy is released. What isn't in square brackets is a gas.", "series": [{"series": "On oxides, a metal atom takes 2 CH₃COO", "what_changes": "the surface", "here": "bare NiO(100)"}, {"series": "On the (100) face of a rock-salt oxide, a metal atom takes 2 CH₃COO", "what_changes": "the compound", "here": "NiO"}, {"series": "On bare NiO(100), one Ni atom takes 2 of an anionic ligand", "what_changes": "the ligand", "here": "CH₃COO"}, {"series": "On bare NiO(100), one Ni atom takes one CH₃COO after another", "what_changes": "their number", "here": 2}, {"series": "On oxides, a metal atom takes as many CH₃COO as its valence", "what_changes": "the surface", "here": "bare NiO(100)"}], "method": {"slab": "The slab was cut from the crystal, at r²SCAN+rVV10's lattice, as a stoichiometric and nonpolar one whose ending the learned potential PET-MAD chose. Both its sides were relaxed in r²SCAN+rVV10 before its lowest atoms were held. Its ions start in high spin, in an antiferromagnetic order. The searches for lower electronic states keep that order, and no Hubbard U is used. For this record DFT relaxed all but the 64 held atoms of the slab's 160 (Ni₈₀O₈₀), in a periodic cell of 11.75 by 12.08 Å at 76° (1.38 nm²) that is 27.5 Å high.", "dft": "Plane-wave PAW DFT in our DFT code, with a cutoff of 570 eV (around which the plane waves fade out), the Γ point alone, Gaussian smearing of 0.02 eV and a dipole correction. Each gas is one molecule in a box, at the same cutoff. Structures were converged on r²SCAN+rVV10's own forces, to 0.03 eV/Å unless a doubt says otherwise, by our optimiser, in which a learned potential only chooses the next point. Each energy is then a single point with a search for lower electronic states, magnetic ones included. The values in HSE06-D3(BJ), rev-vdW-DF2, RPBE and ωB97M-V are such single points on r²SCAN+rVV10's structures, and not those methods' own minima or saddles. RPBE has no dispersion term, so can put a state that dispersion binds, as it does a large adsorbed molecule, far too high.", "search": "Each changed surface was searched with the potential PET-MAD-S 1.6, learned from r²SCAN without spin, with D3(BJ) added, in 432 to 528 relaxations from random starts, short hot dynamics, ligands placed anew, hops of anions and hops of protons. That potential was shown Mg in place of Ni, and Zn for the reacting atom. The lowest forms were then annealed and ranked again by a second learned potential, for further starts. Only forms in which every ligand is whole and bonded to the reacting atom, and no other metal atom has moved by over 1.6 Å, were counted. Those counts include a deeper search, from new starts and with more moves of anions, for the surface with 1 CH₃COO on its Ni atom and 1 H on its O atoms, the surface with 2 CH₃COO on its Ni atom and 2 H on its O atoms and the surface without its Ni atom and with 2 H in its place. The vacancy was also searched without the limit on moves, which gained 0.1 eV at most. Molecules' shapes and spins were searched with the learned potential OrbMol-v2. DFT relaxed the lowest one or few of each, and its own lowest is given. A lower form may exist.", "crystal": "The bulk crystal is NiO in the space group Fm-3m, relaxed in r²SCAN+rVV10, with a 8×8×8 mesh of k-points. It starts as an antiferromagnet, and its largest moment in μB ends at 1.7 in HSE06-D3(BJ), 1.4 in RPBE, 1.3 in rev-vdW-DF2, 1.6 in r²SCAN+rVV10 and 1.7 in ωB97M-V."}, "known_errors": ["This sort missed our check against whether acetylacetone etches oxide powders continuously, a little or not at all, which tests only an order. Over 9 cases, the energy of an atom's whole removal from one flat face in r²SCAN+rVV10 put 7 of 20 like pairs (35%) in the measured order, where the mark was 75% and chance gives 50%. So these energies alone don't tell which oxides an acid etches. No other acid was tested. Split afterwards, 4 of 6 pairs of one valence were right, but only 3 of the other 14. The likely reason is that these energies lack the entropy of the gas that is used up, and so favour a metal that takes more ligands.", "A search with twice the effort and another seed led DFT to a form of one of the changed surfaces over 0.1 eV lower in 11 of 46 repeated cases (by up to 1.33 eV). Those repeats were made without any deeper search. On halides, slabs with 1.5 to 2.1 times the atoms changed 12 cases' energies by 0.076 eV on average (2.1% of their mean size), and by at most 0.22. VASP, on the same structures and where it found the same total moments, changed 26 cases' energies by 0.035 eV on average (1.3% of their mean size), and by at most 0.18. A finer k-mesh changed 24 cases' energies by 0.007 eV on average (0.2% of their mean size), and by at most 0.08.", "With two or more ligands on the atom, one search alone can miss a far lower form. ", "Molecules and crystals passed our check of the changes between like cases, against measured or tabulated enthalpies, which include the vibrations that these energies lack. r²SCAN+rVV10's mean errors, with their shares of the enthalpies' mean size, were 0.17 eV (5%) for 19 sublimations of halides, 0.10 eV (9%) for 13 gaseous dimers and adducts, 0.31 eV (33%) for 9 gas reactions that each exchange two to four F for Cl (half of it from InF₃ alone) and 0.33 eV (35%) for 4 reactions that form gaseous acetylacetonates. In the first two groups its values mostly lie above the enthalpies. On r²SCAN+rVV10's structures the four shares were 4, 8, 50 and 52% in HSE06-D3(BJ); 11, 10, 39 and 46% in rev-vdW-DF2; 43, 42, 41 and 53% in RPBE; 4, 5, 35 and 24% in ωB97M-V.", "Energies are electronic ones, extrapolated to no smearing, with no zero-point, thermal or entropy terms and no spin–orbit coupling. They hold for this slab and coverage, and the slab's size wasn't varied for this case.", "These are differences between minima. No barrier was calculated, nor any decomposition of the ligands, and each gas is the one written molecule, though some would condense or form larger ones."], "doubts": ["Some of these results are doubtful; see the notes after them."], "values": [{"quantity": "energy to take up the last ligand from its acid", "definition": "[the surface with 1 CH₃COO on its Ni atom and 1 H on its O atoms] + CH₃COOH → [the surface with 2 CH₃COO on its Ni atom and 2 H on its O atoms]", "eV": {"r²SCAN+rVV10": -0.97, "HSE06-D3(BJ)": -0.83, "rev-vdW-DF2": -0.72, "RPBE": 0.21, "ωB97M-V": -0.8}, "agreement": "The 4 methods with dispersion agree on the sign, and span 0.25 eV, or 26% of r²SCAN+rVV10's value. RPBE, without dispersion, has the opposite sign to r²SCAN+rVV10."}, {"quantity": "energy for the atom to leave with its ligands", "definition": "[the surface with 2 CH₃COO on its Ni atom and 2 H on its O atoms] → [the surface without its Ni atom and with 2 H in its place] + Ni(CH₃COO)₂", "eV": {"r²SCAN+rVV10": 3.27, "HSE06-D3(BJ)": 3.28, "rev-vdW-DF2": 2.09, "RPBE": 0.56, "ωB97M-V": 3.26}, "agreement": "The 4 methods with dispersion agree on the sign, and span 1.19 eV, or 36% of r²SCAN+rVV10's value. RPBE, without dispersion, has the same sign as r²SCAN+rVV10."}, {"quantity": "energy of the whole removal from this site", "definition": "[the starting surface] + 2 CH₃COOH → [the surface without its Ni atom and with 2 H in its place] + Ni(CH₃COO)₂", "eV": {"r²SCAN+rVV10": 0.85, "HSE06-D3(BJ)": 1.13, "rev-vdW-DF2": 0.12, "RPBE": 0.29, "ωB97M-V": 1.11}, "agreement": "The 4 methods with dispersion agree on the sign, and span 1.01 eV, or 119% of r²SCAN+rVV10's value. RPBE, without dispersion, has the same sign as r²SCAN+rVV10."}, {"quantity": "energy of the whole removal from the bulk crystal", "definition": "[one Ni atom's share of the bulk crystal] + 2 CH₃COOH → Ni(CH₃COO)₂ + H₂O", "eV": {"r²SCAN+rVV10": 1.27, "HSE06-D3(BJ)": 1.34, "rev-vdW-DF2": 0.45, "RPBE": -0.01, "ωB97M-V": 1.36}, "agreement": "The 4 methods with dispersion agree on the sign, and span 0.91 eV, or 72% of r²SCAN+rVV10's value."}], "notes": ["With 2 CH₃COO, a form with a ligand on a neighbouring atom may lie lower.", "For Ni(CH₃COO)₂, a form whose total moment is 2 μB larger lies only 0.07 eV higher in r²SCAN+rVV10. The other methods didn't calculate it.", "HSE06-D3(BJ)'s values are less sure, since the program warned of the starting surface, the surface with 1 CH₃COO on its Ni atom and 1 H on its O atoms, the surface with 2 CH₃COO on its Ni atom and 2 H on its O atoms and the surface without its Ni atom and with 2 H in its place (dispersion reference change).", "D3's coefficients for Ni switch near these structures, by a step of about 0.08 eV for each such atom, so HSE06-D3(BJ)'s values, and any that build on them, are less sure."], "states": {"about": "All of these are r²SCAN+rVV10's, unless a key names another method. An atom's number is its place in the cell, and a bonded neighbour is any atom within about 1.3 times the sum of the covalent radii. Atoms' moments are Hirshfeld's. A slab's gap and edges are those of the whole thin slab at its k-points, surface states and underside included, so they aren't the material's own. Where a molecule has no bound empty level, its LUMO is a state of its box. The dipole is the whole cell's, and is positive where its positive end is on top. Numbers differ from state to state. Positions are those of the reacting atom, its ligands and their bonded neighbours, or of the atoms around a vacancy, with the vacuum along +z.", "each": [{"state": "the starting surface", "formula": "Ni₈₀O₈₀", "bonded_neighbours_Å": {"Ni76": "O123 2.05, O131 2.07, O142 2.07, O139 2.08, O138 2.08"}, "bonds_that_tie_it_to_the_surface_Å": {"Ni76": [2.05, 2.07, 2.07, 2.08, 2.08]}, "bader_charges_e": {"Ni76": 1.24}, "moments_muB": {"cell": 0.0, "Ni76": -1.6, "sizes on the other Ni": "1.55 to 1.60"}, "gap_eV": {"r²SCAN+rVV10": 1.92, "HSE06-D3(BJ)": 3.71}, "band_edges_from_the_vacuum_eV": {"r²SCAN+rVV10": {"highest_filled": -4.81, "lowest_empty": -2.89}, "HSE06-D3(BJ)": {"highest_filled": -5.58, "lowest_empty": -1.87}}, "dipole_e_Å": 0.0, "positions_Å": "Ni76 4.41 7.27 14.25; O123 4.41 7.30 12.20; O131 2.94 5.81 14.26; O138 2.94 8.74 14.26; O139 5.88 8.74 14.26; O142 5.88 5.81 14.26"}, {"state": "the surface with 1 CH₃COO on its Ni atom and 1 H on its O atoms", "formula": "Ni₈₀C₂H₄O₈₂", "other_starts_relaxed_by_dft_lie_higher_by_eV": [0.01, 0.04], "bonded_neighbours_Å": {"Ni76": "O161 1.99, O142 2.11, O131 2.12, O139 2.13, O138 2.13, O123 2.19", "H168": "O130 0.97"}, "bonds_that_tie_it_to_the_surface_Å": {"Ni76": [2.11, 2.12, 2.13, 2.13, 2.19]}, "ligands'_bonds_to_metal_atoms_Å": ["CH₃COO: O161–Ni76 1.99, O164–Ni54 1.98"], "rise_from_its_starting_place_Å": 0.16, "bader_charges_e": {"Ni76": 1.3, "O161": -1.25, "O164": -1.26, "sum over the ligands": -0.72}, "moments_muB": {"cell": 0.0, "Ni76": -1.61, "sizes on the other Ni": "1.55 to 1.61"}, "gap_eV": {"r²SCAN+rVV10": 1.84, "HSE06-D3(BJ)": 3.68}, "dipole_e_Å": -0.03}, {"state": "the surface with 2 CH₃COO on its Ni atom and 2 H on its O atoms", "formula": "Ni₈₀C₄H₈O₈₄", "other_starts_relaxed_by_dft_lie_higher_by_eV": [0.02, 0.09, 0.14], "bonded_neighbours_Å": {"Ni76": "O142 1.96, O173 2.00, O139 2.01, O163 2.02", "H161": "O131 0.97", "H162": "O138 0.99"}, "bonds_that_tie_it_to_the_surface_Å": {"Ni76": [1.96, 2.01]}, "ligands'_bonds_to_metal_atoms_Å": ["CH₃COO: O163–Ni76 2.02, O166–Ni54 2.14, O166–Ni76 2.35", "CH₃COO: O170–Ni71 2.00, O173–Ni76 2.00"], "rise_from_its_starting_place_Å": 1.08, "bader_charges_e": {"Ni76": 1.25, "O163": -1.22, "O166": -1.27, "O170": -1.24, "O173": -1.27, "sum over the ligands": -1.41}, "moments_muB": {"cell": 0.0, "Ni76": -1.61, "sizes on the other Ni": "1.54 to 1.61"}, "gap_eV": {"r²SCAN+rVV10": 1.61, "HSE06-D3(BJ)": 3.7}, "band_edges_from_the_vacuum_eV": {"r²SCAN+rVV10": {"highest_filled": -4.51, "lowest_empty": -2.9}, "HSE06-D3(BJ)": {"highest_filled": -5.35, "lowest_empty": -1.65}}, "dipole_e_Å": 0.23, "positions_Å": "Ni54 4.47 4.32 14.31; Ni71 4.45 10.27 14.37; Ni76 5.19 7.14 15.33; O131 2.69 5.79 14.41; O138 2.71 8.82 14.32; O139 5.96 8.72 14.35; O142 5.99 5.79 14.18; H161 3.08 5.89 15.30; H162 3.15 8.53 15.17; O163 6.20 6.36 16.89; C164 5.55 5.28 16.96; C165 6.05 4.14 17.80; O166 4.47 5.12 16.29; H167 6.93 4.43 18.37; H168 5.26 3.79 18.45; H169 6.30 3.32 17.12; O170 4.47 10.28 16.37; C171 4.28 9.25 17.04; C172 4.47 9.28 18.53; O173 3.92 8.12 16.53; H174 3.57 8.89 19.02; H175 5.29 8.60 18.78; H176 4.69 10.28 18.88"}, {"state": "CH₃COOH", "formula": "C₂H₄O₂", "bonded_neighbours_Å": {"H1": "O2 0.97"}, "bader_charges_e": {"H1": 0.59, "O5": -1.23}}, {"state": "the surface without its Ni atom and with 2 H in its place", "formula": "Ni₇₉H₂O₈₀", "other_starts_relaxed_by_dft_lie_higher_by_eV": [0.19], "bonded_neighbours_Å": {"H160": "O138 0.97", "H161": "O130 0.97", "O130": "H161 0.97, Ni52 2.09, Ni53 2.14, Ni66 2.16, Ni54 2.16", "O138": "H160 0.97, Ni73 2.09, Ni72 2.13, Ni71 2.15, Ni77 2.18", "O122": "Ni45 1.98, Ni52 2.02, Ni73 2.02, Ni70 2.05, Ni76 2.05", "O141": "Ni59 1.97, Ni77 2.04, Ni70 2.04, Ni54 2.04", "O137": "Ni78 1.96, Ni71 2.04, Ni76 2.04, Ni66 2.04"}, "moments_muB": {"cell": 2.0, "sizes on the other Ni": "1.54 to 1.61"}, "gap_eV": {"r²SCAN+rVV10": 1.74, "HSE06-D3(BJ)": 3.6}, "dipole_e_Å": 0.1, "positions_Å": "O122 4.41 7.29 12.10; O130 2.94 5.82 14.30; O137 2.82 8.86 14.29; O138 5.87 8.75 14.29; O141 5.99 5.70 14.28; H160 5.27 8.11 14.70; H161 3.56 6.43 14.72"}, {"state": "Ni(CH₃COO)₂", "formula": "NiC₄H₆O₄", "other_starts_relaxed_by_dft_lie_higher_by_eV": [0.07, 0.08], "bonded_neighbours_Å": {"Ni1": "O9 1.88, O5 1.88, O2 1.88, O12 1.88, C3 2.23, C10 2.23"}, "bader_charges_e": {"Ni1": 1.07, "O2": -1.16, "O5": -1.16, "O9": -1.16, "O12": -1.16}, "homo_lumo_gap_eV": {"r²SCAN+rVV10": 2.29, "HSE06-D3(BJ)": 5.28}, "positions_Å": "Ni1 10.02 9.50 8.02; O2 8.37 9.68 7.14; C3 8.39 10.92 7.46; C4 7.29 11.85 7.13; O5 9.43 11.28 8.12; H6 6.86 11.59 6.17; H7 6.51 11.76 7.89; H8 7.65 12.88 7.13; O9 10.61 7.72 7.92; C10 11.64 8.08 8.57; C11 12.74 7.14 8.90; O12 11.67 9.31 8.89; H13 12.36 6.12 8.97; H14 13.49 7.18 8.11; H15 13.22 7.44 9.83"}, {"state": "H₂O", "formula": "H₂O", "bonded_neighbours_Å": {"H1": "O2 0.96"}, "bader_charges_e": {"H1": 0.57, "O2": -1.14}}]}, "notes_on_the_results": {"doubts": ["The single point of Ni(CH₃COO)₂ has a force of 0.19 eV/Å, where the run that made its structure had 0.01."]}, "run_times": ["r²SCAN+rVV10 relaxation in our DFT code, with the learned potential PET-MAD choosing the steps, 12 runs (160 to 176 atoms): 328 to 2,968 s each on 16 vCPUs (AMD EPYC, Intel Xeon).", "r²SCAN+rVV10 single point in our DFT code, with a search for lower electronic states, 12 runs (160 to 176 atoms): 174 to 513 s each on 16 vCPUs (AMD EPYC, AMD EPYC 9755, Intel Xeon).", "search for low forms with the learned potential PET-MAD and D3(BJ), 8 runs (161 to 176 atoms): 1,279 to 4,236 s each on 16 vCPUs (AMD EPYC).", "search for low forms with the learned potential PET-MAD and D3(BJ) (160 atoms): 2,071 s on 32 vCPUs (AMD EPYC).", "rev-vdW-DF2 single point in our DFT code, with a search for lower electronic states, 5 runs (160 to 176 atoms): 80 to 267 s each on 16 vCPUs (AMD EPYC).", "RPBE single point in our DFT code, with a search for lower electronic states, 5 runs (160 to 176 atoms): 66 to 221 s each on 16 vCPUs (AMD EPYC, Intel Xeon).", "HSE06-D3(BJ) single point in our DFT code, with a search for lower electronic states, 2 runs (160 to 161 atoms): 31 to 34 s each on one H200.", "ωB97M-V single point in our DFT code, with a search for lower electronic states, 2 runs (160 to 161 atoms): 80 to 82 s each on one H200.", "anneals by molecular dynamics, and relaxations with a learned potential, and not DFT, 4 runs (161 to 176 atoms): 87 to 164 s each on one shared H100.", "HSE06-D3(BJ) single point in our DFT code, with a search for lower electronic states, 3 runs (161 to 176 atoms): 36 to 41 s each on one H100.", "ωB97M-V single point in our DFT code, with a search for lower electronic states, 3 runs (161 to 176 atoms): 92 to 113 s each on one H100.", "search for a molecule's low forms with the learned potential OrbMol-v2, 3 runs (3 to 15 atoms): 8 to 71 s each on 8 vCPUs (AMD EPYC, Intel Xeon).", "r²SCAN+rVV10 relaxation of a molecule in our DFT code, with the learned potential OrbMol-v2 choosing the steps, 5 runs (3 to 15 atoms): 14 to 520 s each on 16 vCPUs (AMD EPYC, Intel Xeon).", "r²SCAN+rVV10 single point of a molecule in our DFT code, with a search for lower electronic states, 2 runs (3 to 8 atoms): 32 to 40 s each on 8 vCPUs (AMD EPYC).", "rev-vdW-DF2 single point of a molecule in our DFT code, with a search for lower electronic states, 2 runs (3 to 8 atoms): 18 to 25 s each on 8 vCPUs (AMD EPYC).", "RPBE single point of a molecule in our DFT code, with a search for lower electronic states, 2 runs (3 to 8 atoms): 11 to 12 s each on 8 vCPUs (AMD EPYC).", "HSE06-D3(BJ) single point of a molecule in our DFT code, with a search for lower electronic states, 2 runs (3 to 8 atoms): 20 to 28 s each on 8 vCPUs (AMD EPYC).", "ωB97M-V single point of a molecule in our DFT code, with a search for lower electronic states, 2 runs (3 to 8 atoms): 66 to 117 s each on 8 vCPUs (AMD EPYC).", "r²SCAN+rVV10 single point of a molecule in our DFT code, with a search for lower electronic states, 3 runs (15 atoms): 186 to 339 s each on 16 vCPUs (AMD EPYC, Intel Xeon).", "rev-vdW-DF2 single point of a molecule in our DFT code, with a search for lower electronic states (15 atoms): 47 s on 16 vCPUs (AMD EPYC).", "RPBE single point of a molecule in our DFT code, with a search for lower electronic states (15 atoms): 76 s on 16 vCPUs (Intel Xeon).", "HSE06-D3(BJ) single point of a molecule in our DFT code, with a search for lower electronic states (15 atoms): 20 s on one H100.", "ωB97M-V single point of a molecule in our DFT code, with a search for lower electronic states (15 atoms): 39 s on one H100.", "r²SCAN+rVV10 single point of the bulk crystal in our DFT code, with a search for lower electronic states (4 atoms): 8 s on 16 vCPUs (AMD EPYC).", "rev-vdW-DF2 single point of the bulk crystal in our DFT code, with a search for lower electronic states (4 atoms): 5 s on 16 vCPUs (AMD EPYC).", "RPBE single point of the bulk crystal in our DFT code, with a search for lower electronic states (4 atoms): 6 s on 16 vCPUs (AMD EPYC).", "HSE06-D3(BJ) single point of the bulk crystal in our DFT code, with a search for lower electronic states (4 atoms): 15 s on one H100.", "ωB97M-V single point of the bulk crystal in our DFT code, with a search for lower electronic states (4 atoms): 19 s on one H100."]}